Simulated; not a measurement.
{"formula": "LaDy3S6", "space_group": "P2_1/m", "property": "band gap", "method": {"name": "HSE06, without phonons or spin–orbit coupling", "program": "our DFT code", "known_error": "In our tests on six semiconductors with 4f electrons in the core, HSE06's gap was narrower than the measured one, mostly an edge of absorption, by 0.35 eV on average and by up to 0.6."}, "notes": ["Real 4f levels can lie within the gap, and absorb light below it.", "The remaining notes are on the crystal's structure and ground state.", "Dy is calculated as trivalent, with its 4f electrons held in the core, so their moment and levels are left out. Its PAW file is pslibrary's, regenerated with an added f projector that was set by agreement with VASP."], "structure": {"cell": {"a": 11.102, "b": 4.013, "c": 11.377, "beta": 108.77}, "sites": [["La", "2e", 0.0509, 0.25, 0.195], ["Dy", "2e", 0.1614, 0.25, 0.5877], ["Dy", "2e", 0.4446, 0.25, 0.333], ["Dy", "2e", 0.6791, 0.25, 0.0016], ["S", "2e", 0.1202, 0.25, 0.963], ["S", "2e", 0.3935, 0.25, 0.5567], ["S", "2e", 0.478, 0.25, 0.1108], ["S", "2e", 0.7308, 0.25, 0.7707], ["S", "2e", 0.8026, 0.25, 0.2514], ["S", "2e", 0.9177, 0.25, 0.5923]], "relaxed_in": "r²SCAN", "starting_structure": "a calculated one from the Alexandria database"}, "values": {"band_gap_eV": 1.83, "gap_type": "direct", "valence_top_at": "Γ", "conduction_bottom_at": "Γ", "least_direct_gap_eV": 1.83}, "ground_state": {"method": "r²SCAN", "program": "our DFT code", "energy_above_hull_meV_per_atom": 0, "band_gap_eV": 1.37, "magnetic_order_without_4f_moments": "none"}, "run_times": {"this_property": ["Our DFT code, HSE06 single point (20 atoms, 36 k-points): 39 min on 32 vCPUs (Intel Xeon)."]}}